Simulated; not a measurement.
{"formula": "CuGa2O(SeO3)3", "space_group": "Pmna", "property": "refractive index and optical absorption", "method": {"name": "r²SCAN by independent particles, moved to HSE06's gap, without excitons, local fields, phonons or spin–orbit coupling", "program": "dft", "known_error": "We have no test on magnets, and in our tests on 54 other crystals with direct gaps over 1.2 eV, it missed the refractive index measured below the gap by 3% on average."}, "notes": ["The onsets share the error of HSE06's gap. In our tests on nine magnetic oxides of copper, HSE06's gap was always wider than the measured one, by 1.4 eV on average.", "The remaining notes are on the crystal's structure and ground state.", "r²SCAN binds monovalent Cu in oxides too weakly against divalent Cu and the metal, by about 0.1 eV for each Cu atom in our test against measurement. So it makes Cu₂O unstable against CuO and Cu, though the real one is stable.", "r²SCAN can choose the wrong magnetic order, or give one to a crystal that really has none."], "caution": "Some of these results are doubtful; see the notes after them.", "structure": {"cell": {"a": 6.625, "b": 9.745, "c": 13.103}, "sites": [["Cu", "4g", 0.25, 0.1641, 0.25], ["Ga", "4g", 0.25, 0.7203, 0.25], ["Ga", "4h", 0, 0.5079, 0.1236], ["Se", "4h", 0, 0.0518, 0.6202], ["Se", "4h", 0, 0.1952, 0.0318], ["Se", "4h", 0, 0.4253, 0.3662], ["O", "4h", 0, 0.0505, 0.2717], ["O", "4h", 0, 0.3319, 0.7974], ["O", "4h", 0, 0.3716, 0.2403], ["O", "4h", 0, 0.3758, 0.0159], ["O", "8i", 0.1976, 0.4618, 0.6324], ["O", "8i", 0.201, 0.1551, 0.6418], ["O", "8i", 0.2068, 0.1768, 0.1066]], "relaxed_in": "r²SCAN", "starting_structure": "a calculated one from the Materials Project"}, "values": {"refractive_index_at_long_wavelengths": 1.82, "electronic_permittivity": 3.33, "refractive_index_at_589_nm": 1.85, "refractive_index_at_589_nm_by_polarisation": {"along a": 1.93, "along b": 1.82, "along c": 1.81}, "birefringence_at_long_wavelengths": 0.103, "birefringence_at_589_nm": 0.116, "abbe_number": 36, "onset_of_direct_absorption_at_1_per_μm_eV": 3.52, "onset_above_band_gap_eV": 0.12, "onset_of_direct_absorption_at_10_per_μm_eV": 4.74, "direct_absorption_at_589_nm_per_μm": 0, "efficiency_of_an_ideal_solar_cell_0.5_μm_thick_by_direct_absorption_percent": 1.0}, "ground_state": {"method": "r²SCAN", "program": "dft", "energy_above_hull_meV_per_atom": 11, "magnetic_order": "antiferromagnetic", "kind_of_order_is_decided_in_this_method": false}, "notes_on_the_results": {"notes": ["Every transition is moved up by 2.56 eV, which makes the least direct gap 3.41 eV, as in HSE06. That is also its band gap.", "The transition across r²SCAN's least direct gap, at Γ, is forbidden or nearly so: its Kane energy 2|p|²/m is under 0.01 eV. No transition at that point up to 3.0 eV higher has a mean Kane energy of 1 eV.", "Some polarisation reaches 1 per μm at 3.51 eV, and at 4.30 eV all of them do, a spread of 0.79 eV. By axis, it is first reached at 3.51 eV along a, 4.30 eV along b and 4.01 eV along c. In between, the strongest absorption falls back to 0.32 per μm, at 4.12 eV.", "Up to 10 eV, the mean ε₂, smoothed by 0.1 eV, has peaks of 0.47 at 3.6 eV, 0.50 at 4.8 eV and 0.77 at 5.8 eV.", "The mean indices, the absorption, its onsets and the efficiency are from n and k averaged over the three principal polarisations, whose permittivities are the eigenvalues of the complex tensor. The electronic permittivity is the mean of those eigenvalues in the static limit, and so needn't be the mean index squared.", "The shift exceeds the gap that it corrects, so the strength of the absorption near the edge is uncertain. Where that absorption is strong, the index is uncertain too, even at long wavelengths. In a magnet one shift for all transitions is crude, and those within an ion's own shell, which colour many such crystals, are missing. Local fields, which are strong in a molecule or a molecular ion, would lower the index most along its bonds, and can halve the birefringence.", "The remaining notes are on the crystal's structure and ground state.", "The magnetic order is undecided, since the lowest states are too close to rank with confidence.", "Without a U, the gap in r²SCAN of a compound with moments on an open d shell can be several times too narrow."]}, "run_times": {"this_property": ["HSE06 single point with band energies (64 atoms, 4 k-points, bands at 6 k-points, spin-polarised): 1.8 min on 32 vCPUs (AMD EPYC).", "r²SCAN single point with independent-particle optics (64 atoms, 48 k-points, 24-point k-mesh for the optics, 490 bands, k·p interpolation between the k-points, spin-polarised): 5.5 min on 16 vCPUs (AMD EPYC).", "r²SCAN single point with independent-particle optics (64 atoms, 48 k-points, 1 k-point for the optics, 80 empty bands, spin-polarised): 6.6 min on 16 vCPUs (AMD EPYC).", "Together these used 4.2 vCPU-hours."]}}